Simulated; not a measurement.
{"formula": "CsSb(PO4)2", "space_group": "P-3", "property": "point defect", "of": {"defect": "Cl on O's site", "site": ["O", "2d", "1/3", "2/3", 0.1528]}, "method": {"name": "r²SCAN supercell at one k-point, searched from several starting structures in PBEsol, corrected for its size, and set against HSE06's band edges", "program": "VASP 6.6.1, with our DFT code for the band edges and the permittivity, and pydefect 0.10.1 for the correction"}, "notes": ["Charges from +1 to −1 were calculated, in a supercell of 48 atoms whose images lie 9.7 Å apart. There, at one mean-value k-point, away from Γ, VASP relaxed twelve defect structures with PBEsol, and then, with r²SCAN, the best at each charge that the defect held. A relaxation stops, often at its first step in the second functional, once it is predicted to gain under 4 meV more in the first or 8 meV in the second, and that gain is counted. One that runs out of steps may have up to 50 meV left. The size correction (after Kumagai and Oba) uses a static permittivity of 6.0 to 6.7 by axis. Of two sites it is on the one that is lowest at a charge of +1, by 1.05 eV in PBEsol. Its other charges were started only there, and on another site its levels may differ.", "The remaining notes are on the crystal's structure and ground state.", "The gap in r²SCAN is typically 20 to 30% too narrow, by our tests."], "caution": "Some of these results are doubtful; see the notes after them.", "structure": {"cell": {"a": 4.851, "c": 9.269}, "sites": [["Cs", "1a", 0, 0, 0], ["Sb", "1b", 0, 0, 0.5], ["P", "2d", "1/3", "2/3", 0.3123], ["O", "2d", "1/3", "2/3", 0.1528], ["O", "6g", 0.0551, 0.3498, 0.3745]], "relaxed_in": "r²SCAN", "starting_structure": "a measured one from the Crystallography Open Database"}, "values": {"host_band_gap_eV": 5.24, "stable_charges": null, "transition_levels": [{"charges": "+1/0", "above_valence_band_eV": null, "below_conduction_band_eV": null}, {"charges": "0/-1", "above_valence_band_eV": null, "below_conduction_band_eV": null}], "formation_energy_with_fermi_level_at_valence_band_top_eV": {"+1": -1.42, "0": null, "-1": 5.3}, "formation_energy_with_fermi_level_in_mid_gap_eV": null, "growth_for_these_energies": {"favours_the_defect": "most", "chemical_potentials_from_elements_at_0_K_eV": {"Cl": -1.2, "O": -1.85}, "in_equilibrium_with": ["Cl₂ gas at 1000 K and 1 bar", "solid CsPO₃ from the Materials Project", "solid SbPO₄ from the Materials Project"]}, "unpaired_electrons": {"+1": 0, "0": 1, "-1": 0}}, "ground_state": {"method": "r²SCAN", "program": "our DFT code", "energy_above_hull_meV_per_atom": 0, "magnetic_order": "none"}, "notes_on_the_results": {"notes": ["Aligned by the mean electrostatic potential, HSE06's valence-band top lies 0.84 eV below r²SCAN's, and its conduction-band bottom 0.40 eV above r²SCAN's, whose gap is 4.00 eV with the supercell's settings. These values leave out spin–orbit coupling, which hardly changes the ground state's gap. Unless it is said below, a deep level stays put while those edges move, so its depth changes by that edge's shift.", "The charges' crossing (+1/−1) lies 3.36 eV above the valence-band top.", "At a charge of +1, it has 1 P at 2.00 Å, where O had 1 P at 1.48 Å, and lies 0.3 Å off the site. At a charge of −1, it has 1 P at 2.02 Å, where O had 1 P at 1.48 Å, and lies 1.4 Å off the site, and one O atom has moved 1.1 Å towards the defect's site. At a charge of 0 the defect has the localised electron. 34% of its orbital is on one Sb, with 50% in all on six O nearby. The Sb's 6 bonds to O, of 1.95 to 2.01 Å, lengthen by between 0.11 and 0.17 Å.", "The following capture's numbers are only for information, and aren't settled, since the energy of one of its two charges isn't. At a charge of 0 the defect can capture a hole from the valence-band top, which frees 3.26 eV. The atoms then move, by 4.5 amu^½ Å in mass-weighted distance, and give 1.52 eV to phonons, so the emission peaks at 1.74 eV. Of that relaxation, 0.42 eV is the correction for the cell's size, mostly for the ions' polarisation beyond it. The motion and its forces are only those within the cell. By the forces that set off that motion, the phonons' mean energy is 78 meV, and so the Huang–Rhys factor is 20. That makes the band 0.81 eV wide at half its height in the cold, and 0.85 eV at 300 K. The two states' parabolas cross 0.50 eV up, which is the classical barrier to capture without light. Any error in HSE06's gap passes into these energies.", "At a charge of 0 the electron is loosely trapped. In our tests such ones came out up to 1.1 eV deeper than in HSE06, so that charge's energy and levels aren't settled. That charge may be the lowest in mid-gap, so the energy there isn't settled.", "These numbers aren't settled, and are only for information. The charges that came out stable are +1, 0 and −1. With the Fermi level at the valence-band top, the formation energy came out at 1.84 eV at a charge of 0. A localised carrier's energy is from an orbital of the distorted cell without it, and moves with its band edge from r²SCAN to HSE06. Counted from the valence-band top, the runs put the level (+1/0) at 3.26 eV and the level (0/−1) at 3.47 eV. In mid-gap the formation energy came out at 1.20 eV.", "Cl₂ and O₂ are taken as no richer than at 1000 K and 1 bar, and all else is at 0 K. With the Fermi level less than 1.42 eV above the valence-band top its energy is below zero, so it would form until it had pushed the Fermi level back. The supercell's shape and volume were held, and the strain around this Cl reaches its images, so the formation energies may be too high or too low.", "Only the nearest neighbours are listed, so longer bonds may be left out. HSE06 often makes so wide a gap too narrow, by a few tenths of an eV or, in the widest, by over 2 eV, so levels may lie further from one edge or both than is given, and one just inside the true gap may be missed. The edges' error also passes into the formation energies of charged states, and of those with a shallow or localised carrier."], "on_the_method": {"known_error": "Twenty donors' levels were 0.15 eV from measured ones on average, but the seven deeper than 0.1 eV were 0.4 off and the worst 1.4; formation energies were 0.5 eV off for Schottky and Frenkel pairs, nearly all in halides, and a like calculation of neutral oxygen vacancies was 0.8 eV off."}}, "run_times": {"this_property": ["Our DFT code, r²SCAN single point (12 atoms, 75 k-points): 6 s on 4 vCPUs (AMD EPYC).", "Our DFT code, HSE06 single point with band energies (12 atoms, 32 k-points, bands at 1 k-point): 22 s on 16 vCPUs (AMD EPYC).", "Our DFT code, r²SCAN single point with band energies (12 atoms, 144 k-points, bands at 4 k-points): 9 s on 4 vCPUs (AMD EPYC).", "Our DFT code, r²SCAN DFPT Γ-point phonons, permittivity and Born charges with their ground state (12 atoms, 75 k-points, further k-points of its own for the field's response): 21 s on 16 vCPUs (AMD EPYC).", "pydefect, finite-size charge corrections, 15 runs: 2 to 3 s each on 4 vCPUs (AMD EPYC), summing to 36 s.", "Its runs, timed or not, include those on the perfect crystal, and any on an element, but not those behind its hull of competing phases."]}}